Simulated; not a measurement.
{"formula": "FeRh4IrPt2", "space_group": "P2/m", "property": "orbital make-up of the electronic states", "method": {"name": "r²SCAN, with Löwdin's projections of the states", "program": "our DFT code", "known_error": "In our tests on 61 crystals, our DFT code and VASP agreed within 0.05 eV on a centre and 1 point on a share nine times in ten, but another choice of orbitals often changes a share by 10 to 60% of itself, and typically moves a centre by 0.1 eV, or by 0.3 for an early metal's d and 0.7 for a metal's p."}, "notes": ["Our DFT code projects the states on free atoms' orbitals, made orthogonal by Löwdin's method, and our own script averages over energy, so counts and shares are approximate.", "A shell's centre is the mean energy of the middle 80% of its filled states, over all its element's atoms, and its marks are the means around their 10% and 90% points. Its count includes its share of the bonds, so a formally empty shell has one too.", "Energies are from the Fermi level, and states are counted down to −12 eV. A shell may have gaps between its marks, so its centre is a mean and needn't be a level. Weight in a distant band can pull a mark far out, and the centre too.", "Densities of states are of both spins, and are converged to about 5%, except beside narrow peaks and in dips. Those at the Fermi level are averaged over about 0.1 eV, so beside a steep edge they take in its tail.", "The rest of the states lies in shells that aren't named, such as most elements' outer s, or in no orbital, as between the atoms. Most metals' empty p shells aren't projected on, so their neighbours' counts and shares take in part of that weight.", "These states are calculated without spin–orbit coupling, which would split Ir 5d and Pt 5d.", "The remaining notes are on the crystal's structure and ground state.", "r²SCAN puts the magnetic metals Cr, Fe and Co too low in energy beside many of their compounds, so one that has been made can seem unstable, most of all where that element is among its competing phases.", "r²SCAN can give a metal moments that are too large, or that the real one lacks, and can choose the wrong order."], "structure": {"cell": {"a": 4.662, "b": 2.72, "c": 9.016, "beta": 100.38}, "sites": [["Fe", "1a", 0, 0, 0], ["Rh", "2m", 0.2562, 0, 0.7596], ["Rh", "2n", 0.2401, 0.5, 0.2381], ["Ir", "1e", 0.5, 0.5, 0], ["Pt", "1f", 0, 0.5, 0.5], ["Pt", "1g", 0.5, 0, 0.5]], "relaxed_in": "r²SCAN", "starting_structure": "a calculated one from the Alexandria database"}, "values": {"filled_shells": {"Fe 3d": {"electrons_per_atom": 6.4, "centre_eV": -3.69, "lower_mark_eV": -5.7, "upper_mark_eV": -1.1}, "Rh 4d": {"electrons_per_atom": 8.2, "centre_eV": -2.94, "lower_mark_eV": -5.6, "upper_mark_eV": -0.7}, "Ir 5d": {"electrons_per_atom": 7.9, "centre_eV": -3.63, "lower_mark_eV": -6.0, "upper_mark_eV": -0.8}, "Pt 5d": {"electrons_per_atom": 8.9, "centre_eV": -3.73, "lower_mark_eV": -6.3, "upper_mark_eV": -0.9}}, "states_at_the_fermi_level_per_eV_per_atom": 0.97, "mean_states_per_eV_per_atom_in_ranges_from_the_fermi_level": {"−1.5 to 0 eV": 1.21, "−0.3 to 0 eV": 0.99, "0 to 0.3 eV": 1.06, "0 to 1.5 eV": 0.98}, "shares_at_the_fermi_level_percent": {"Rh 4d": 55, "Pt 5d": 24, "Ir 5d": 9, "Fe 3d": 6, "the rest": 6}, "states_at_the_fermi_level_per_eV_per_atom_of_its_element": {"Fe 3d": 0.45, "Rh 4d": 1.06, "Ir 5d": 0.73, "Pt 5d": 0.94}}, "ground_state": {"method": "r²SCAN", "program": "our DFT code", "energy_above_hull_meV_per_atom": 63, "magnetic_order": "antiferromagnetic"}, "notes_on_the_results": {"notes": ["Within 1.5 eV of the Fermi level the density of states, per eV and atom and averaged over about 0.1 eV, is highest (1.41) at the lower end of that range. Within 1.5 eV of the Fermi level it is lowest (0.53) at the upper end of that range."]}, "run_times": {"this_property": ["Our DFT code, r²SCAN single point with density of states (16 atoms, 208 k-points, 1,536-point k-mesh for the density of states, spin-polarised): 96 s on 16 vCPUs (AMD EPYC)."]}}